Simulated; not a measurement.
{"formula": "Ca3Pd8Cu", "space_group": "R3m", "property": "relaxed structure and formation energy", "method": {"name": "r²SCAN", "program": "dft", "known_error": "On alloys and other crystals with few anions or none in our tests, it missed measured formation enthalpies by 0.05 eV per atom and volumes by 1.5% on average. Its competing phases and elements may have used any of our builds. Put on one zero, their energies agreed within 0.13 meV per atom in nine of ten, but about one magnetic run in fifty ended in another state."}, "notes": ["A learned potential took the relaxation's first steps, and DFT finished it. No distortion of lower symmetry was looked for, except any that an order of spins or orbitals brings, so the crystal may be unstable against one.", "The hull is built from a list of measured and predicted phases of these elements, in the same method. Most of those were relaxed by a learned potential and then loosely by DFT, which in a few left the potential's cell as it was.", "In our tests the cohesive energies of 22 transition metals missed by 0.4 eV per atom on average, and a compound carries its elements' errors in proportion.", "The states at the Fermi level are averaged over about 0.1 eV.", "A label such as Ca1 counts that element's sites, in the structure's order.", "The formation energy is relative to fcc Ca, fcc Pd (ferromagnetic in r²SCAN, unlike the real metal; the moments lower that metal by about 10 meV per Pd atom) and fcc Cu.", "Our list of phases has no other structure of this formula, so none was compared."], "values": {"formation_energy_eV_per_atom": -0.505, "energy_above_hull_meV_per_atom": 65, "cohesive_energy_eV_per_atom": 4.08, "band_gap_eV": 0.0, "states_at_fermi_level_per_eV_per_atom": 0.54, "unenhanced_sommerfeld_coefficient_mJ_per_K2_per_mol_of_atoms": 1.27, "density_g_per_cm3": 7.92, "volume_Å3_per_atom": 18.08, "magnetic_order": "none", "dimensions_of_bonding": 3, "is_polar": true, "nearest_neighbours_Å": {"Pd–Pd": 2.64, "Pd–Cu": 2.73, "Ca–Pd": 2.99}, "neighbours": {"Ca1": "12 Pd (3 at 2.99, 3 at 3.12 and 6 at 3.20 Å), 3 Cu at 3.13 Å and 1 Ca at 3.40 Å", "Ca2": "12 Pd (3 at 3.14, 6 at 3.15 and 3 at 3.16 Å) and 4 Ca (1 at 3.40 and 3 at 3.41 Å)", "Ca3": "12 Pd (6 at 2.99, 3 at 3.22 and 3 at 3.45 Å), 1 Cu at 3.40 Å and 3 Ca at 3.41 Å", "Pd1": "6 Pd (3 at 2.64 and 3 at 2.67 Å), 3 Cu at 3.10 Å and 3 Ca at 3.12 Å [distorted icosahedron]", "Pd2": "6 Pd at 2.69 Å and 6 Ca (3 at 3.14 and 3 at 3.22 Å) [icosahedron]", "Pd3": "6 Pd (1 at 2.67, 4 at 2.68 and 1 at 2.69 Å), 1 Cu at 2.73 Å and 5 Ca (2 at 3.15, 2 at 3.20 and 1 at 3.45 Å) [icosahedron]", "Pd4": "6 Pd (1 at 2.64, 4 at 2.68 and 1 at 2.69 Å), 4 Ca (3 at 2.99 and 1 at 3.16 Å) and 2 Cu at 3.39 Å [distorted icosahedron]", "Cu": "12 Pd (3 at 2.73, 3 at 3.10 and 6 at 3.39 Å) and 4 Ca (3 at 3.13 and 1 at 3.40 Å)"}, "lowest_mixture_of_other_formulas": [{"formula": "CaPd3", "space_group": "R-3m", "share_of_atoms": 0.444, "formation_energy_eV_per_atom": -0.571, "structure_is_by_analogy": true}, {"formula": "CaPd2", "space_group": "Fd-3m", "share_of_atoms": 0.375, "formation_energy_eV_per_atom": -0.716, "structure_is_from": "the Materials Project"}, {"formula": "CaPd6Cu6", "space_group": "Immm", "share_of_atoms": 0.181, "formation_energy_eV_per_atom": -0.263, "structure_is_from": "Alexandria"}], "energy_above_that_mixture_meV_per_atom": 65}, "structure": {"cell": {"a": 5.361, "c": 26.159}, "sites": [["Ca", "3a", 0, 0, 0], ["Ca", "3a", 0, 0, 0.1301], ["Ca", "3a", 0, 0, 0.518], ["Pd", "3a", 0, 0, 0.3174], ["Pd", "3a", 0, 0, 0.8179], ["Pd", "9b", 0.1669, 0.8331, 0.4004], ["Pd", "9b", 0.1667, 0.8333, 0.9021], ["Cu", "3a", 0, 0, 0.6479]], "relaxed_in": "r²SCAN", "before_relaxation": {"source": "a calculated one from the Alexandria database", "space_group": "R3m", "cell": {"a": 5.424, "c": 26.454}, "sites": [["Ca", "3a", 0, 0, 0], ["Ca", "3a", 0, 0, 0.1303], ["Ca", "3a", 0, 0, 0.5182], ["Pd", "3a", 0, 0, 0.3176], ["Pd", "3a", 0, 0, 0.8181], ["Pd", "9b", 0.1669, 0.8331, 0.4005], ["Pd", "9b", 0.1666, 0.8334, 0.9021], ["Cu", "3a", 0, 0, 0.6469]]}}, "notes_on_the_results": {"notes": ["No lower state came from starting with parallel spins."]}, "run_times": {"relaxation_and_ground_state": ["The learned potential PET-MAD, first guess at the structure, which DFT may not use (12 atoms): 10 s on 4 vCPUs (AMD EPYC).", "r²SCAN single point, 5 runs (12 atoms): from 24 s (196 k-points, light settings) to 66 s (500 k-points) on 4 vCPUs (Intel Xeon), summing to 3.7 min.", "r²SCAN relaxation (12 atoms, 196 k-points, 5 steps): 23 s on 16 vCPUs (Intel Xeon).", "r²SCAN single point with band energies (12 atoms, 242 k-points, bands at 98 k-points): 30 s on 16 vCPUs (Intel Xeon).", "Together these used 30 vCPU-minutes."]}}